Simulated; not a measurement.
{"formula": "SrMg4Sn2", "space_group": "P4_2/mnm", "property": "dilute substitutional solute", "of": {"solute": "Ba"}, "method": {"name": "r²SCAN supercell, relaxed in a fixed cell and corrected for its strain", "program": "dft", "known_error": "In pure non-magnetic metals, plain r²SCAN missed 22 measured heats of solution by 0.13 eV on average and up to 0.5, 32 changes of volume by 0.6 Å³ and up to 3.8, with transition metals' the worst, and 18 bindings with a vacancy by 0.07 eV and up to 0.2, and all three heats at saturation were 0.3 to 0.7 eV too high; no compound was checked."}, "notes": ["One atom of Ba took the place of one of Sr or Mg or Sn in a supercell of 56 atoms that repeats every 12.6 Å, and the atoms were relaxed in the fixed cell. Each of three unlike sites was calculated.", "The values leave out spin–orbit coupling."], "caution": "Some of these results are doubtful; see the notes after them.", "structure": {"cell": {"a": 8.939, "c": 4.61}, "sites": [["Sr", "2a", 0, 0, 0], ["Mg", "8i", 0.1566, 0.5888, 0], ["Sn", "4f", 0.2862, 0.2862, 0]], "relaxed_in": "r²SCAN", "starting_structure": "a calculated one from the Alexandria database"}, "values": {"replaces": "Sr", "heat_of_solution_from_its_element_eV": -1.32, "chemical_potential_of_the_replaced_atom_for_that_heat_from_its_element_eV": -1.22, "heat_of_solution_at_saturation_eV": 0.07, "change_of_volume_Å3_per_solute_atom": 8.7}, "ground_state": {"method": "r²SCAN", "program": "dft", "energy_above_hull_meV_per_atom": 17, "magnetic_order": "none"}, "notes_on_the_results": {"notes": ["Its heat of solution on Sr is −1.32 eV, counted from bcc Ba (space group Im-3m), so dissolving it gives off heat. That is for the growth of the host that favours the solute most, with a chemical potential, counted from the element at 0 K, of −1.22 eV for Sr, in equilibrium with elemental Mg, solid Mg₂Sn from the Materials Project and solid SrMgSn from the Materials Project. The heat would be 0.72 eV on Mg and 2.61 eV on Sn, in the growth that favours each. At saturation the heat on Sr is 0.07 eV, with chemical potentials, counted from the elements at 0 K, of −1.38 eV for Ba and −1.22 eV for Sr, in equilibrium with solid Mg₂Sn from the Materials Project, solid SrMgSn from the Materials Project and solid Ba₂Mg₁₂Sn₇ from Alexandria. That heat depends on how stable solid Ba₂Mg₁₂Sn₇ really is, for which only a predicted structure was used. The higher the heat at saturation, the less dissolves.", "With the Ba on Sr, relaxing moves the nearest atoms: 6 Sn by 0.04 Å outwards; 12 Mg by under 0.01 Å. The Ba stays on the site, and as nearest neighbours has 6 Sn at 3.59 to 3.67 Å and 12 Mg at 3.92 to 3.95 Å. By the cell's stress and the host's bulk modulus, each atom of Ba would swell the crystal by 8.7 Å³, or 33% of a mean atom's volume. This state has no moments, and no run started with one on the solute.", "On Mg the Ba would change the volume by +34.7 Å³, and has 4 Sn at 3.21 to 3.76 Å and 6 Mg at 3.29 to 3.43 Å. On Sn it would change the volume by +26.9 Å³, ends 1.35 Å off the site, and has 4 Mg at 3.09 to 3.58 Å and 2 Sr at 3.37 Å.", "No site between the atoms was calculated. Each cell was relaxed again after the Ba had been pushed 0.3 Å off its place, so that no symmetry could hold it. That lowered the cell's energy by 0.07 eV for the lone Ba on Sn, and the results above are for that form. A lower form may still have been missed. Zero-point motion and the entropy of vibrations are left out."]}, "run_times": {"this_property": ["Choice of a supercell: 2 s on 16 vCPUs (AMD EPYC).", "r²SCAN single point (14 atoms, 500 k-points): 34 s on 4 vCPUs (AMD EPYC 9R45).", "r²SCAN single point, 6 runs: from 25 s (14 atoms, 500 k-points) to 7.7 min (56 atoms, 5×5×5 k-mesh) on 16 vCPUs, summing to 15 min.", "r²SCAN relaxation in a fixed cell, 10 runs (56 atoms, 16 k-points): from 35 s (4 steps) to 3.4 min (5 steps) on 16 vCPUs, summing to 18 min.", "Together these used 8.9 vCPU-hours.", "Its runs, timed or not, include those on the perfect crystal, but not any shared ones behind its elements' energies and its competing phases."]}}